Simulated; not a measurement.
{"formula": "Sr3Pd3Zn8", "space_group": "Immm", "property": "electric field gradients and quadrupole couplings", "method": {"name": "r²SCAN", "program": "our DFT code", "known_error": "In our tests on 74 crystals, 83 quadrupole couplings of various elements lay typically 10% from the measured ones, and within 25% four times in five, though small ones can be far off."}, "notes": ["The gradients are for atoms at rest. Vzz is the tensor's principal value of largest size. A coupling is the size of eQVzz/h, for the isotope's tabulated quadrupole moment Q (Stone, IAEA, INDC(NDS)-0833, 2021). A site's number counts its element's sites in the structure's order."], "caution": "Some of these results are doubtful; see the notes after them.", "values": {"sites": {"Sr1": {"Vzz_1e21_V_per_m2": -5.17, "asymmetry": 0.87, "isotope": "87Sr", "quadrupole_coupling_size_MHz": 38.1, "highest_NQR_line_MHz": 5.94}, "Sr2": {"Vzz_1e21_V_per_m2": -2.67, "asymmetry": 0.41, "isotope": "87Sr", "quadrupole_coupling_size_MHz": 19.7, "highest_NQR_line_MHz": 3.24}, "Pd1": {"Vzz_1e21_V_per_m2": -7.71, "asymmetry": 0.76, "isotope": "105Pd", "quadrupole_coupling_size_MHz": 123, "highest_NQR_line_MHz": 33.9}, "Pd2": {"Vzz_1e21_V_per_m2": 5.23, "asymmetry": 0.67, "isotope": "105Pd", "quadrupole_coupling_size_MHz": 83.5, "highest_NQR_line_MHz": 23.3}, "Zn1": {"Vzz_1e21_V_per_m2": 5.65, "asymmetry": 0.17, "Vzz_axis": "at 55° to its shortest bond (to Pd)", "isotope": "67Zn", "quadrupole_coupling_size_MHz": 16.7, "highest_NQR_line_MHz": 4.97}, "Zn2": {"Vzz_1e21_V_per_m2": -5.0, "asymmetry": 0.14, "Vzz_axis": "towards a neighbouring Pd", "isotope": "67Zn", "quadrupole_coupling_size_MHz": 14.8, "highest_NQR_line_MHz": 4.41}}}, "structure": {"cell": {"a": 4.372, "b": 9.899, "c": 12.858}, "sites": [["Sr", "2a", 0, 0, 0], ["Sr", "4i", 0, 0, 0.3248], ["Pd", "2d", 0.5, 0, 0.5], ["Pd", "4h", 0, 0.2294, 0.5], ["Zn", "8l", 0, 0.2802, 0.1137], ["Zn", "8l", 0, 0.3415, 0.3181]], "relaxed_in": "r²SCAN", "starting_structure": "a calculated one from the Alexandria database"}, "ground_state": {"method": "r²SCAN", "program": "our DFT code", "energy_above_hull_meV_per_atom": 50, "magnetic_order": "none"}, "notes_on_the_results": {"notes": ["The gradient at Pd1 and Pd2 is what is left of large parts that cancel. In our repeats of gradients over 0.3 × 10²¹ V/m² that passed our other checks, our DFT code's and VASP's sizes differed by over a quarter at 3 of 36 sites of Pd and 12 of 55 of Pt.", "At Sr1, Sr2, Pd1 and Pd2, a coarser mesh of k-points may change the gradient by up to a quarter, or by 0.04 × 10²¹ V/m² where it is small.", "Where the asymmetry is near 1, Vzz's sign and axis say little."]}, "run_times": {"this_property": ["Our DFT code, r²SCAN single point with electric field gradients, 2 runs (14 atoms): 15 s (675 k-points) and 18 s (324 k-points) on 16 vCPUs."]}}